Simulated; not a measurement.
{"formula": "Ca3NiPd", "space_group": "P2_1/m", "property": "orbital make-up of the electronic states", "method": {"name": "r²SCAN, with Löwdin's projections of the states", "program": "our DFT code", "known_error": "In our tests on 61 crystals, our DFT code and VASP agreed within 0.05 eV on a centre and 1 point on a share nine times in ten, but another choice of orbitals often changes a share by 10 to 60% of itself, and typically moves a centre by 0.1 eV, or by 0.3 for an early metal's d and 0.7 for a metal's p."}, "notes": ["Our DFT code projects the states on free atoms' orbitals, made orthogonal by Löwdin's method, and our own script averages over energy, so counts and shares are approximate.", "A shell's centre is the mean energy of the middle 80% of its filled states, over all its element's atoms, and its marks are the means around their 10% and 90% points. Its count includes its share of the bonds, so a formally empty shell has one too.", "Energies are from the Fermi level, and states are counted down to −12 eV. A shell may have gaps between its marks, so its centre is a mean and needn't be a level. Weight in a distant band can pull a mark far out, and the centre too.", "Densities of states are of both spins, and are converged to about 5%, except beside narrow peaks and in dips. Those at the Fermi level are averaged over about 0.1 eV, so beside a steep edge they take in its tail.", "The rest of the states lies in shells that aren't named, such as most elements' outer s, or in no orbital, as between the atoms. Most metals' empty p shells aren't projected on, so their neighbours' counts and shares take in part of that weight.", "The empty d shell of Ca is projected on for the shares, and not for the counts.", "The d shell of Ca is wide enough to take in part of the neighbours' states, so its weight at the Fermi level can be too high."], "structure": {"cell": {"a": 7.935, "b": 4.168, "c": 8.19, "beta": 112.93}, "sites": [["Ca", "2e", 0.0883, 0.25, 0.2263], ["Ca", "2e", 0.3078, 0.25, 0.9157], ["Ca", "2e", 0.6399, 0.25, 0.4124], ["Ni", "2e", 0.0358, 0.25, 0.5518], ["Pd", "2e", 0.647, 0.25, 0.8124]], "relaxed_in": "r²SCAN", "starting_structure": "a calculated one from the Alexandria database"}, "values": {"filled_shells": {"Ni 3d": {"electrons_per_atom": 9.1, "centre_eV": -1.7, "lower_mark_eV": -2.7, "upper_mark_eV": -0.7}, "Pd 4d": {"electrons_per_atom": 9.7, "centre_eV": -2.91, "lower_mark_eV": -3.1, "upper_mark_eV": -2.6}}, "states_at_the_fermi_level_per_eV_per_atom": 0.5, "mean_states_per_eV_per_atom_in_ranges_from_the_fermi_level": {"−1.5 to 0 eV": 0.86, "−0.3 to 0 eV": 0.45, "0 to 0.3 eV": 0.54, "0 to 1.5 eV": 0.75}, "shares_at_the_fermi_level_percent": {"Ca 3d": 39, "Ni 3d": 25, "Pd 4d": 2, "the rest": 34}, "states_at_the_fermi_level_per_eV_per_atom_of_its_element": {"Ca 3d": 0.32, "Ni 3d": 0.62, "Pd 4d": 0.055}}, "ground_state": {"method": "r²SCAN", "program": "our DFT code", "energy_above_hull_meV_per_atom": 35, "magnetic_order": "none"}, "notes_on_the_results": {"notes": ["Within 1.5 eV of the Fermi level the density of states, per eV and atom and averaged over about 0.1 eV, is highest (1.47) at the lower end of that range. Within 1.5 eV of the Fermi level it is lowest (0.42) at −0.70 eV."]}, "run_times": {"this_property": ["Our DFT code, r²SCAN single point with density of states, 2 runs (10 atoms, 225 k-points, 1,296-point k-mesh for the density of states): 40 to 46 s each on 16 vCPUs (AMD EPYC).", "Of these, the runs added for the analysis of the shells (methods run: r²SCAN) used 12 vCPU-minutes.", "Of these, the runs added for the analysis of the Fermi level (methods run: r²SCAN) used 11 vCPU-minutes.", "A calculation may also rest on runs that weren't added for it."]}}